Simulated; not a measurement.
{"formula": "BiHfTe", "space_group": "R-3m", "property": "band gap", "method": {"name": "HSE06, without phonons or spin–orbit coupling, but for the values that name the coupling", "program": "dft", "known_error": "In our tests HSE06 closed several narrow gaps, of up to 0.3 eV, and an optical one of 0.75 eV. A zero can also be false where the real crystal has a lower symmetry."}, "notes": ["The calculation keeps the crystal's symmetry, so it could miss a gap that needs orbitals or charges to order, or atoms to pair."], "values": {"band_gap_eV": 0.0, "band_gap_with_spin_orbit_eV": 0.0}, "structure": {"cell": {"a": 3.745, "c": 44.026}, "sites": [["Bi", "6c", 0, 0, 0.13], ["Hf", "6c", 0, 0, 0.4137], ["Te", "6c", 0, 0, 0.2943]], "relaxed_in": "r²SCAN+rVV10", "starting_structure": "a calculated one from the Alexandria database"}, "ground_state": {"method": "r²SCAN+rVV10", "program": "dft", "energy_above_hull_meV_per_atom": 115, "band_gap_eV": 0.0, "band_gap_with_spin_orbit_eV": 0.0, "magnetic_order": "none"}, "notes_on_the_results": {"notes": ["When HSE06 is made self-consistent with spin–orbit coupling, there is still no gap."]}, "run_times": {"this_property": ["HSE06 single point with band energies (6 atoms, 100 k-points, bands at 3 k-points): 26 s on 16 vCPUs (AMD EPYC).", "r²SCAN+SOC single point with band energies (6 atoms, 196 k-points, with a search for the band edges over many further k-points): 28 s on 16 vCPUs (Intel Xeon).", "HSE06+SOC single point with band energies (6 atoms, 100 k-points, bands at 3 k-points): 3.0 min on 32 vCPUs (Intel Xeon).", "r²SCAN single point, 2 runs (6 atoms): 6 s (64 k-points) and 18 s (675 k-points) on 4 vCPUs (Intel Xeon).", "r²SCAN single point with band energies (6 atoms, 289 k-points, bands at 160 k-points): 13 s on 4 vCPUs (AMD EPYC).", "Together these used 1.9 vCPU-hours."]}}